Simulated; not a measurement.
{"title": "Electromigration: the electrons' wind on dissolved In as it jumps into a vacancy of Rh", "method": "Plane-wave PAW DFT, at 570 eV with a Fermi–Dirac smearing of 0.1 eV and no spin–orbit coupling, in a cell of 64 sites at the cold lattice. r²SCAN relaxed this named jump's ends, from shaken starts, and its path, by a nudged elastic band of five images, and searched its start and top for lower electronic states. Other routes through the crystal weren't searched here. On a spline through that band, and with no further relaxation, 9 images (half of them by symmetry) gave self-consistent Hamiltonians on 5×5×5 k-points, which the program projected on s, p and d orbitals on 2×2×2. The highest energy is that of a parabola through the top three. The wind is from our own script, and not from that program. It sets each Hamiltonian into the infinite crystal, solves for the scattered waves at the Fermi level (broadened by 0.06 eV) to all orders, fills them as a current would with one relaxation time for all, and sums their work on the atom and its yielding neighbours. Between images it interpolates the Hamiltonians by a cubic, and takes more points of that wherever the force peaks. PBEsol, RPBE and LAK take the same path, scaled to each one's own volume of the crystal, and start from the same spin state. This is a jump in the bulk, whereas atoms in a thin line mostly move along its boundaries and faces. LAK's energies aren't given.", "our tests": "From cells of 64 sites to ones of 108 or 125, r²SCAN's K changed by 1 to 11% for the own atoms of Al, Cu and Mo, by 9 µΩ·cm (over half of a value near zero) for Rh's, and by 40% for Ni in NiAl. From about 100 sites to twice as many, it changed by 7% for that jump and by 4% for one of Al in CuAl2. Twice as many images changed it by 2% or less for Mn in Cu and Nb in Al3Nb, by 3 and 12 µΩ·cm (17% and nearly all, of values near zero) for Ir in IrAl and Rh in RhSi, and by 6 to 48% for Co in Cu, Rh, Ir, W and Co2Si, whose electronic state seems to switch on the way. A band of 11 images changed it by at most 5% in five crooked jumps, and twice the broadening raised Mo's by 11%. On unrelaxed jumps in PBEsol, a rough second route through the program's own linear response gave the force at the top within about 15% in Cu and Al and 35% in Mo. The single relaxation time is untested, and matters most where electrons and holes nearly cancel.", "lab check": "This method missed its lab check. Against 14 firmly measured effective charges times resistivities, nearly all in noble or simple metals, the main method had the wrong sign in 1 (sodium, whose cold cell distorted), and erred by a factor of 1.7 on average, with a wrong sign counted as tenfold. Against 14 less certain ones it had the wrong sign in 4, and the factor was 3.3. In transition metals its sign was wrong in 3 of 4. Most measurements include the direct force, and laboratories differ severalfold. We found none for Ru, Mo, Rh, Ir, W or a compound.", "host": {"formula": "Rh", "structure": "fcc", "space group": "Fm-3m (225)", "a, b and c in r²SCAN, Å": [3.802, 3.802, 3.802]}, "jump": {"sites": "from the Rh site to another", "length, Å": 2.69, "in units of a, b and c": [0.0, 0.5, 0.5]}, "result": {"about": "K is the current's work over the whole jump, divided by the jump's length, the charge e and the current density. It's negative where the atom is pushed along the electrons' flow, towards the anode, and K over the metal's resistivity is the wind's part of this jump's effective charge Z*. The field's direct force isn't in it. An element's measured Z* combines all the jumps that carry it through the crystal, and a solute's also has the flow of vacancies around it.", "the wind's coefficient K, in µΩ·cm, for a current along the jump": {"r²SCAN": 45, "PBEsol": 46, "RPBE": 47, "LAK": 43}, "K with the Fermi level 0.05 eV lower and higher, in r²SCAN": [47, 44], "direction": "As calculated, with the current along the jump, the wind pushes it against the electrons' flow in each method, and their range is 9% of their mean. K's real sign may be the opposite, since this method often had the wrong sign against the few, uncertain measurements in transition metals.", "the size of its mean force at 10 MA/cm², in r²SCAN, eV/µm": 0.045, "the highest energy over the start, with no current, eV": {"r²SCAN": 0.74, "PBEsol": 0.77, "RPBE": 0.65}, "rates": {"about": "The common logarithm of (kT/h) exp(−E/kT), per second, for this jump once the vacancy is there, with the highest energy as E. The prefactor is assumed, so it may be a power of ten or two off. In our tests, larger cells changed such barriers by up to 7%, or by up to about 2.5 powers of ten at 105 °C.", "105 °C": {"r²SCAN": 3.0, "PBEsol": 2.6, "RPBE": 4.2}, "400 °C": {"r²SCAN": 7.6, "PBEsol": 7.4, "RPBE": 8.3}}}, "along the path, in r²SCAN": {"the atom's progress along the jump at each image, Å": [0.17, 0.43, 0.72, 1.03, 1.34, 1.66, 1.97, 2.26, 2.52], "energy at each image, eV": [0.0, 0.12, 0.39, 0.64, 0.74, 0.64, 0.39, 0.12, 0.0], "K in each stretch between images, µΩ·cm": [80, 59, 40, 33, 33, 40, 59, 80], "its nearest atoms in r²SCAN, Å": {"at the start": ["4 Rh at 2.69", "2 Rh at 2.73", "4 Rh at 2.80", "1 Rh at 2.86"], "at the top": ["4 Rh at 2.53", "4 Rh at 2.97"]}, "the whole defect's resistivity, µΩ·cm per at.%": {"by our script, with Ziman's formula, along the jump": {"at the start": 4.88, "at the middle image": 5.18}, "at the start, as a mean over directions": {"by that formula": 5.64, "by the program's own solver, in r²SCAN": 5.56}}}, "series": ["The electrons' wind on dissolved In in conductors for wiring", "The electrons' wind on atoms that jump 2.69 Å into a vacancy of Rh"], "structures, in r²SCAN": {"crystal": {"primitive vectors, Å": [[0.0, 1.9011, 1.9011], [1.9011, 0.0, 1.9011], [1.9011, 1.9011, 0.0]], "atoms, Å": ["Rh 0 0 0"], "supercell, in primitive vectors": [[4, 0, 0], [0, 4, 0], [0, 0, 4]]}, "the jump's two sites, Å": [[0.0, 0.0, 0.0], [0.0, 1.9011, 1.9011]], "the atom and its nearest at the start, from its first site": ["In 0 0.118 0.118", "Rh 1.97 1.945 0", "Rh 1.971 0 1.944", "Rh -1.97 0 1.944", "Rh -1.97 1.945 0", "Rh 0 -1.917 1.94", "Rh 0 1.94 -1.916", "Rh -1.921 0.003 -1.918", "Rh 1.921 0.002 -1.919", "Rh -1.921 -1.919 0.003", "Rh 1.921 -1.92 0.002", "Rh 0 -1.907 -1.906", "Rh 0 0.016 3.776", "Rh 0 3.777 0.015", "Rh 3.802 0 -0.001", "Rh -3.802 0 0", "Rh 0 -0.001 -3.789", "Rh 0 -3.79 0"], "the atom and its nearest at the top, from its first site": ["In 0 0.951 0.951", "Rh 2.094 1.954 -0.054", "Rh 2.094 -0.054 1.954", "Rh -2.094 -0.053 1.955", "Rh -2.093 1.955 -0.053", "Rh 0 -1.87 1.895", "Rh 0 1.895 -1.87", "Rh 0 0.006 3.771", "Rh 0 3.771 0.006", "Rh -1.883 0.005 -1.864", "Rh 1.883 1.896 3.765", "Rh -1.883 -1.865 0.005", "Rh 1.883 3.766 1.896", "Rh -1.883 1.896 3.765", "Rh 1.883 0.005 -1.864", "Rh -1.883 3.766 1.896", "Rh 1.883 -1.865 0.005", "Rh 0 3.766 3.765", "Rh 0 -1.865 -1.864"]}, "run_times": ["r²SCAN relaxation of the perfect crystal (1 atoms): 4 s on 8 vCPUs (AMD EPYC).", "r²SCAN relaxations and nudged elastic band in the DFT code (63 atoms): 2,142 s on 16 vCPUs (AMD EPYC).", "r²SCAN single points along a jump, with their models in local orbitals, in the DFT code (63 atoms): 721 s on 16 vCPUs (AMD EPYC).", "PBEsol stresses of the perfect crystal, for its volume, in the DFT code (1 atoms): 6 s on 8 vCPUs (AMD EPYC).", "PBEsol single points along a jump, with their models in local orbitals, in the DFT code (63 atoms): 1,128 s on 16 vCPUs (Intel Xeon).", "RPBE stresses of the perfect crystal, for its volume, in the DFT code (1 atoms): 6 s on 8 vCPUs (AMD EPYC).", "RPBE single points along a jump, with their models in local orbitals, in the DFT code (63 atoms): 826 s on 16 vCPUs (Intel Xeon 6975P-C).", "LAK stresses of the perfect crystal, for its volume, in the DFT code (1 atoms): 7 s on 8 vCPUs (AMD EPYC).", "LAK single points along a jump, with their models in local orbitals, in the DFT code (63 atoms): 646 s on 16 vCPUs (AMD EPYC).", "r²SCAN residual resistivity in the DFT code (63 atoms): 392 s on 16 vCPUs (Intel Xeon Platinum 8375C)."]}